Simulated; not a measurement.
{"formula": "MgBe2S3", "space_group": "Cc", "property": "point defect", "of": {"defect": "F on S's site", "site": ["S", "4a", 0.3538, 0.3978, 0.0944]}, "method": {"name": "r²SCAN supercell at one k-point, searched from several starting structures in PBEsol, corrected for its size, and set against HSE06's band edges", "program": "VASP 6.6.1, with our DFT code for the band edges and the permittivity, and pydefect 0.10.1 for the correction", "known_error": "Twenty donors' levels were 0.15 eV from measured ones on average, but the seven deeper than 0.1 eV were 0.4 off and the worst 1.4; formation energies were 0.5 eV off for Schottky and Frenkel pairs, nearly all in halides, and a like calculation of neutral oxygen vacancies was 0.8 eV off."}, "notes": ["The remaining notes are on the crystal's structure and ground state.", "The gap in r²SCAN is typically 20 to 30% too narrow, by our tests."], "caution": "Some of these results are doubtful; see the notes after them.", "values": {"host_band_gap_eV": 4.12, "stable_charges": null, "transition_levels": [{"charges": "+1/0", "above_valence_band_eV": null, "below_conduction_band_eV": null}, {"charges": "0/-1", "above_valence_band_eV": null, "below_conduction_band_eV": null}], "formation_energy_with_fermi_level_at_valence_band_top_eV": {"+1": -1.24, "0": null, "-1": 6.01}, "formation_energy_with_fermi_level_in_mid_gap_eV": 0.82, "growth_for_these_energies": {"favours_the_defect": "most", "chemical_potentials_from_elements_at_0_K_eV": {"F": -5.3, "S": -2.44}, "in_equilibrium_with": ["the phases into which the crystal would decompose, in its place", "elemental Be", "solid BeS from the Materials Project", "solid MgS from the Materials Project", "solid MgF₂ from the Materials Project"]}, "unpaired_electrons": {"+1": 0, "0": 1, "-1": 0}}, "structure": {"cell": {"a": 6.264, "b": 10.977, "c": 6.203, "beta": 108.31}, "sites": [["Mg", "4a", 0, 0.0883, 0], ["Be", "4a", 0.0028, 0.4168, 0.994], ["Be", "4a", 0.4956, 0.243, 0.9931], ["S", "4a", 0.3538, 0.3978, 0.0944], ["S", "4a", 0.3583, 0.2302, 0.627], ["S", "4a", 0.4072, 0.0803, 0.1303]], "relaxed_in": "r²SCAN", "starting_structure": "a calculated one from the Alexandria database"}, "ground_state": {"method": "r²SCAN", "program": "our DFT code", "energy_above_hull_meV_per_atom": 66, "magnetic_order": "none"}, "notes_on_the_results": {"notes": ["Charges from +1 to −1 were calculated, in a supercell of 48 atoms whose images lie 9.5 Å apart. There, at one mean-value k-point, away from Γ, VASP relaxed 13 defect structures with PBEsol, and then, with r²SCAN, the best at each charge that the defect held. A relaxation stops, often at its first step in the second functional, once it is predicted to gain under 4 meV more in the first or 8 meV in the second, and that gain is counted. One that runs out of steps may have up to 50 meV left. The size correction (after Kumagai and Oba) uses a static permittivity of 7.2 to 7.5 by axis. Of three sites it is on the one that is lowest at a charge of +1, by 0.04 and 0.14 eV in PBEsol. Its other charges were started only there, and on another site its levels may differ.", "Aligned by the mean electrostatic potential, HSE06's valence-band top lies 0.44 eV below r²SCAN's, and its conduction-band bottom 0.06 eV above r²SCAN's, whose gap is 3.61 eV with the supercell's settings. Unless it is said below, a deep level stays put while those edges move, so its depth changes by that edge's shift.", "The charges' crossing (+1/−1) lies 3.62 eV above the valence-band top.", "At a charge of +1, it has 2 Mg at 2.01 Å and 1 Be at 2.03 Å, where S had 2 Be at 2.10 Å and 2 Mg at 2.40 to 2.43 Å (of which 1 Be is now 3.16 Å away), and lies 0.6 Å off the site. At a charge of −1, it has 1 Be at 1.54 Å and 2 Mg at 2.05 to 2.23 Å, where S had 2 Be at 2.10 Å and 2 Mg at 2.40 to 2.43 Å (of which 1 Be is now 2.98 Å away), and lies 1.0 Å off the site. At a charge of 0 the defect has the localised electron. 35% of its orbital is on one Be, with 17% in all on two S, 9% on one Mg and 9% on one F nearby. The Be's 3 bonds to S, of 2.03 to 2.07 Å, lengthen by between 0.04 and 0.10 Å. The Be moves 0.42 Å relative to those neighbours.", "These energies put the crystal 66 meV per atom above its competing phases of other formulas, so it is taken as level with them, which narrows the chemical potentials' range or fixes them.", "The following capture's numbers are only for information, and aren't settled, since the energy of one of its two charges isn't. At a charge of 0 the defect can capture a hole from the valence-band top, which frees 3.18 eV. The atoms then move, by 3.4 amu^½ Å in mass-weighted distance, and give 1.23 eV to phonons, so the emission peaks at 1.94 eV. Of that relaxation, 0.21 eV is the correction for the cell's size, mostly for the ions' polarisation beyond it. The motion and its forces are only those within the cell. By the forces that set off that motion, the phonons' mean energy is 47 meV, and so the Huang–Rhys factor is 26. That makes the band 0.57 eV wide at half its height in the cold, and 0.67 eV at 300 K. The two states' parabolas cross 0.76 eV up, which is the classical barrier to capture without light. Any error in HSE06's gap passes into these energies.", "At a charge of 0 the electron is loosely trapped. In our tests such ones came out up to 1.1 eV deeper than in HSE06, so that charge's energy and levels aren't settled.", "These numbers aren't settled, and are only for information. The charges that came out stable are +1, 0 and −1. With the Fermi level at the valence-band top, the formation energy came out at 1.94 eV at a charge of 0. A localised carrier's energy is from an orbital of the distorted cell without it, and moves with its band edge from r²SCAN to HSE06. Counted from the valence-band top, the runs put the level (+1/0) at 3.18 eV and the level (0/−1) at 4.07 eV.", "F₂ is taken as no richer than at 1000 K and 1 bar, and all else is at 0 K. With the Fermi level less than 1.24 eV above the valence-band top its energy is below zero, so it would form until it had pushed the Fermi level back. No growth is in equilibrium with so unstable a crystal. Its own atoms' chemical potentials are on average 0.07 eV higher than those that are used, and one element's may be many times that, which would shift the formation energies, but not the levels.", "Only the nearest neighbours are listed, so longer bonds may be left out. HSE06 often makes so wide a gap too narrow, by a few tenths of an eV or, in the widest, by over 2 eV, so levels may lie further from one edge or both than is given, and one just inside the true gap may be missed. The edges' error also passes into the formation energies of charged states, and of those with a shallow or localised carrier."]}, "run_times": {"this_property": ["Our DFT code, r²SCAN single point (12 atoms, 60 k-points): 6 s on 4 vCPUs (AMD EPYC).", "Our DFT code, HSE06 single point with band energies (12 atoms, 3×3×3 k-mesh, bands at 2 k-points): 29 s on 16 vCPUs (AMD EPYC).", "Our DFT code, r²SCAN single point with band energies (12 atoms, 108 k-points, bands at 4 k-points): 7 s on 16 vCPUs (Intel Xeon).", "Our DFT code, r²SCAN DFPT Γ-point phonons, permittivity and Born charges with their ground state (12 atoms, 60 k-points, further k-points of its own for the field's response): 31 s on 16 vCPUs (Intel Xeon).", "pydefect, finite-size charge corrections, 18 runs: 2 to 3 s each on 4 vCPUs (Intel Xeon), summing to 37 s.", "Its runs, timed or not, include those on the perfect crystal, and any on an element, but not those behind its hull of competing phases."]}}